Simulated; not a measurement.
{"formula": "VPd2Pt9", "space_group": "P4/mmm", "property": "Bader charges", "method": {"name": "r²SCAN, with Bader's analysis of the density", "program": "our DFT code", "known_error": "In our tests on over 100 crystals, our DFT code's and VASP's mean charges of an element differed by 0.01 e in the median, and by about 0.3 e at most, in perchlorates, where our DFT code's match a calculation with all the electrons."}, "notes": ["Sites are numbered by element in the order of the structure's list, and are given only where an element's atoms differ by 0.05 e or more.", "A Bader charge is not an oxidation state: in a salt it's usually smaller, and in an alloy it also counts how the atoms share the space.", "Our own script averages the atoms' charges, and gives any maximum of the density on a bond between two like atoms of a non-metal or metalloid to those atoms.", "Electrons between the atoms, as in an electride, count as an atom's unless the density has a maximum there.", "The values leave out spin–orbit coupling.", "The remaining notes are on the crystal's structure and ground state.", "r²SCAN can give a metal moments that are too large, or that the real one lacks, and can choose the wrong order."], "structure": {"cell": {"a": 3.906, "c": 11.807}, "sites": [["V", "1a", 0, 0, 0], ["Pd", "2g", 0, 0, 0.3322], ["Pt", "1c", 0.5, 0.5, 0], ["Pt", "2e", 0, 0.5, 0.5], ["Pt", "2h", 0.5, 0.5, 0.3296], ["Pt", "4i", 0, 0.5, 0.16]], "relaxed_in": "r²SCAN", "starting_structure": "a calculated one from the Alexandria database"}, "values": {"mean_charges_e": {"V": 1.45, "Pd": 0.16, "Pt": -0.2}, "charges_of_unlike_sites_e": {"Pt1": -0.36, "Pt2": -0.07, "Pt3": -0.09, "Pt4": -0.27}, "mean_basin_volumes_Å3": {"V": 8.9, "Pd": 13.6, "Pt": 16.0}}, "ground_state": {"method": "r²SCAN", "program": "our DFT code", "energy_above_hull_meV_per_atom": 9, "magnetic_order": "ferromagnetic"}, "run_times": {"this_property": ["Our DFT code, r²SCAN single point with Bader charges (12 atoms, 800 k-points, spin-polarised): 37 s on 16 vCPUs (AMD EPYC)."]}}